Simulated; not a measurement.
{"formula": "Sc5Si6", "space_group": "Cmmm", "property": "relaxed structure and formation energy", "method": {"name": "r²SCAN", "program": "dft", "known_error": "On alloys and other crystals with few anions or none in our tests, it missed measured formation enthalpies by 0.05 eV per atom and volumes by 1.5% on average. Its competing phases and elements may have used one too. Put on one zero, their energies agreed within 0.13 meV per atom in nine of ten, but about one magnetic run in fifty ended in another state."}, "notes": ["A learned potential took the relaxation's first steps, and DFT finished it. No distortion of lower symmetry was looked for, except any that an order of spins or orbitals brings, so the crystal may be unstable against one.", "The hull is built from a list of measured and predicted phases of these elements, in the same method. Most of those were relaxed by a learned potential and then loosely by DFT, which in a few left the potential's cell as it was.", "In our tests the cohesive energies of 22 transition metals missed by 0.4 eV per atom on average, and a compound carries its elements' errors in proportion.", "The states at the Fermi level are averaged over about 0.1 eV.", "A label such as Sc1 counts that element's sites, in the structure's order.", "The formation energy is relative to hcp Sc (ferromagnetic in r²SCAN, unlike the real metal; the moments lower it by about 40 meV per atom) and diamond Si.", "Our list of phases has no other structure of this formula, so none was compared."], "values": {"formation_energy_eV_per_atom": -0.761, "energy_above_hull_meV_per_atom": 29, "cohesive_energy_eV_per_atom": 5.14, "band_gap_eV": 0.0, "states_at_fermi_level_per_eV_per_atom": 0.37, "unenhanced_sommerfeld_coefficient_mJ_per_K2_per_mol_of_atoms": 0.87, "density_g_per_cm3": 3.34, "volume_Å3_per_atom": 17.76, "magnetic_order": "none", "dimensions_of_bonding": 3, "is_polar": false, "nearest_neighbours_Å": {"Si–Si": 2.27, "Sc–Si": 2.72}, "neighbours": {"Sc1": "12 Si (8 at 2.93 and 4 at 3.26 Å) and 6 Sc (4 at 3.61 and 2 at 3.70 Å)", "Sc2": "7 Si (4 at 2.75, 2 at 2.78 and 1 at 2.81 Å) and 8 Sc (4 at 3.50, 2 at 3.61 and 2 at 3.70 Å)", "Sc3": "7 Si (1 at 2.72, 4 at 2.77 and 2 at 2.92 Å) and 6 Sc (2 at 3.31 and 4 at 3.50 Å)", "Si1": "2 Si at 2.43 Å (99° apart) and 7 Sc (4 at 2.77, 1 at 2.81 and 2 at 2.92 Å)", "Si2": "2 Si at 2.36 Å (103° apart) and 7 Sc (1 at 2.72, 4 at 2.75 and 2 at 3.26 Å)", "Si3": "3 Si (1 at 2.27 and 2 at 2.36 Å) and 6 Sc (2 at 2.78 and 4 at 2.93 Å)"}, "lowest_mixture_of_other_formulas": [{"formula": "ScSi", "space_group": "Cmcm", "share_of_atoms": 0.909, "formation_energy_eV_per_atom": -0.87, "structure_is_from": "the Materials Project"}, {"formula": "Si", "share_of_atoms": 0.091}], "energy_above_that_mixture_meV_per_atom": 29}, "structure": {"cell": {"a": 3.702, "b": 26.775, "c": 3.942}, "sites": [["Sc", "2a", 0, 0, 0], ["Sc", "4i", 0, 0.3843, 0], ["Sc", "4j", 0, 0.1988, 0.5], ["Si", "4i", 0, 0.2795, 0], ["Si", "4j", 0, 0.0972, 0.5], ["Si", "4j", 0, 0.4576, 0.5]], "relaxed_in": "r²SCAN", "before_relaxation": {"source": "a calculated one from the Alexandria database", "space_group": "Cmmm", "cell": {"a": 3.709, "b": 26.859, "c": 3.927}, "sites": [["Sc", "2a", 0, 0, 0], ["Sc", "4i", 0, 0.3839, 0], ["Sc", "4j", 0, 0.1986, 0.5], ["Si", "4i", 0, 0.2797, 0], ["Si", "4j", 0, 0.0976, 0.5], ["Si", "4j", 0, 0.4576, 0.5]]}}, "notes_on_the_results": {"notes": ["The relaxed crystal is itself among the listed phases, one from Alexandria.", "No lower state came from starting with parallel spins."]}, "run_times": {"relaxation_and_ground_state": ["The learned potential PET-MAD, first guess at the structure, which DFT may not use (11 atoms): 15 s on 4 vCPUs (Intel Xeon).", "r²SCAN single point, 4 runs (11 atoms): from 8 s (60 k-points, spin-polarised) to 16 s (200 k-points, spin-polarised, light settings) on 4 vCPUs (AMD EPYC), summing to 45 s.", "r²SCAN single point (11 atoms, 585 k-points): 7 s on 16 vCPUs (AMD EPYC).", "r²SCAN relaxation, 2 runs (11 atoms): 7 s (200 k-points, 6 steps) and 14 s (585 k-points, 4 steps) on 16 vCPUs (AMD EPYC).", "r²SCAN single point with band energies (11 atoms, 384 k-points, bands at 206 k-points): 9 s on 16 vCPUs (AMD EPYC).", "Together these used 14 vCPU-minutes."]}}